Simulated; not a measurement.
{"formula": "InP", "space_group": "F-43m", "property": "the thermal expansion, the Grüneisen parameter, and the volume and bulk modulus when warm", "method": {"name": "quasi-harmonic phonons, starting from the crystal as relaxed in r²SCAN+rVV10", "program": "The DFT code; the learned potential PET-OMAD; the learned potential PET-MAD; the learned potential PET-OMat", "settings": {"functional": "PBEsol", "axes": false}, "run_in": "PBEsol", "by_quantity": ["bulk modulus: PBEsol, Reuss's bound at 300 K, on the crystal relaxed again in that", "Grüneisen parameter, linear thermal expansion: PBEsol, quasi-harmonic to first order, at 300 K, on the crystal relaxed again in that", "heat capacity: PBEsol, quasi-harmonic to first order, at constant pressure, with the electrons' part, if any, at 300 K, on the crystal relaxed again in that", "mean linear thermal expansion: PBEsol, quasi-harmonic to first order, on the crystal relaxed again in that"], "in_general": "Phonons at a few wavevectors are calculated with the crystal pulled and pushed, after relaxing it in the chosen functional. Grüneisen's relation gives the expansion, at the volume of 0 K. Further anharmonicity and magnetic disorder are left out. For 50 simple crystals at 300 K, PBEsol and r²SCAN were typically 5–10% off measurement, and one time in ten a quarter off (Adachi, 2009; Corruccini and Gniewek, 1961; others). The DFT code gives the forces and stresses. Our own scripts take the compliance and the phonons by finite differences, and sum over the modes. Learned potentials, on structures that they relaxed, usually guide the choice of wavevectors and swelling.", "caveats": ["Learned potentials only chose its wavevectors and screened its stability.", "This first-order formula was chosen here over the full quasi-harmonic one because it matched measured expansions better, and this crystal may have been among those compared."]}, "caution": "Some of these results are doubtful; see the notes after them.", "structure": {"cell": {"a": 5.886}, "sites": [["In", "4a", 0, 0, 0], ["P", "4c", 0.25, 0.25, 0.25]], "relaxed_in": "r²SCAN+rVV10", "starting_structure": "a measured one from the Crystallography Open Database"}, "values": {"mean_linear_thermal_expansion_at_300_K_by_PBEsol_in_10⁻⁶/K": 4.5, "mean_linear_thermal_expansion_from_300_to_1000_K_by_PBEsol_in_10⁻⁶/K": 5.2, "mean_Grüneisen_parameter_at_300_K_by_PBEsol": 0.61, "thermal_pressure_coefficient_at_300_K_by_PBEsol_in_MPa/K": 0.9, "Reuss_bulk_modulus_at_300_K_by_PBEsol_in_GPa": "65.3 (and 66.9 at 0 K without vibrations)", "heat_capacity_at_constant_pressure_at_300_K_by_PBEsol_in_J/(K·mol_of_atoms)": 22.7, "volume_at_300_K_with_vibrations_by_PBEsol_in_Å³_per_atom": "25.54 (and 25.38 without them)", "mean_linear_thermal_expansion_at_300_K_in_the_full_quasi-harmonic_approximation_by_PBEsol_in_10⁻⁶/K": 4.6, "share_of_the_positive_part_of_the_expansion_at_300_K_that_modes_with_a_negative_Grüneisen_parameter_cancel_by_PBEsol_in_%": 26}, "notes_on_the_results": {"notes": ["Thermal expansion, quasi-harmonic to first order, in the DFT code with PBEsol, after relaxing the crystal again in that method, to 25.38 Å³ per atom. The phonons are frozen waves at 6 special wavevectors, in supercells of up to 12 atoms, with the crystal pulled and pushed by up to 0.8%. The wavevectors were chosen by the learned potentials PET-OMAD and PET-MAD, which give 3.7 and 4.7 × 10⁻⁶/K for the mean coefficient, on structures that the potentials relaxed and DFT didn't. In our tests such a set typically missed a denser one's mean coefficient by 1%, and one time in ten by 4%.", "At 300 K the mean linear coefficient is 4.5 × 10⁻⁶/K. The mean coefficient is 0.9 at 100 K, 3.6 at 200 K, 5.0 at 400 K, 5.2 at 500 K, 5.3 at 700 K, 5.4 at 1000 K and 5.5 at 1300 K, and averages 5.2 from 300 to 1000 K. The modes and the stiffness are kept as at 0 K, so a real crystal's coefficient usually rises further when hot.", "At 300 K the coefficient is the mean Grüneisen parameter, 0.61, times the heat capacity, 1.47 J/(K cm³), over three times the bulk modulus, 65.8 GPa by Reuss's bound, all at the volume that zero-point motion gives at 0 K. The first two multiply to the thermal pressure coefficient, by which the pressure rises at fixed volume: 0.90 MPa/K. The full quasi-harmonic approximation, which lets the crystal soften as it swells and here, as a simplification, takes each frequency as a straight line in the strain, gives 4.6 × 10⁻⁶/K, and in insulators tends to overshoot.", "The lower half of the modes, at 91 cm⁻¹ on average and with 89% of their kinetic energy on In, have a Grüneisen parameter of −0.05, and add −0.2 × 10⁻⁶/K to the mean coefficient. For the upper half (312 cm⁻¹, 89% on P) those are 1.38 and 4.7. In our test, a finer set of wavevectors typically moved such a parameter by under 0.1, but by up to 0.4, and a frequency by up to 6%.", "Modes with a negative Grüneisen parameter, which stiffen as the crystal swells, take 1.6 × 10⁻⁶/K from the mean coefficient, which is 26% of what the rest adds. They lie at 61 cm⁻¹ on average, with 85% of their kinetic energy on In.", "Zero-point motion changes the static crystal's volume by +0.40%, and warming to 300 K by a further +0.19%, which makes 25.54 Å³ per atom. That takes the bulk modulus from the static crystal's 66.9 GPa to 65.3. The heat capacity at 300 K is 22.6 J/(K·mol of atoms) at constant volume, and 22.7 at constant pressure.", "The calculated modes' frequencies follow, in cm⁻¹ at the volume of 0 K, with each one's Grüneisen parameter under an even pressure in brackets. At q = (1/6, 1/6, 1/6), which stands for 7.4% of the zone: 2 × 34 (−0.57), 80 (1.12), 2 × 297 (1.35), 329 (1.17). At L, which stands for 3.7% of the zone: 2 × 52 (−1.74), 161 (0.85), 2 × 302 (1.43), 323 (1.35). At q = (1/2, 1/6, 1/6), which stands for 22.2% of the zone: 57 (−0.85), 66 (−0.09), 124 (1.11), 302 (1.40), 303 (1.42), 328 (1.23). At q = (1/2, 1/2, 1/6), which stands for 22.2% of the zone: 59 (−1.01), 77 (−0.07), 143 (1.02), 301 (1.40), 302 (1.43), 331 (1.32). At q = (5/6, 1/6, 1/6), which stands for 22.2% of the zone: 65 (−1.38), 79 (−0.40), 160 (1.11), 302 (1.39), 309 (1.47), 329 (1.35). At q = (5/6, 1/2, 1/6), which stands for 22.2% of the zone: 72 (−0.52), 90 (−0.06), 150 (1.14), 295 (1.39), 310 (1.46), 334 (1.35). Here q is in the reciprocal axes of the conventional cell.", "In DFT the crystal is stable at the wavevectors that were calculated, near the volume that zero-point motion gives it, and hasn't been tested elsewhere. It is stable throughout the zone in the learned potentials PET-OMAD, PET-MAD and PET-OMat, on structures that the potentials relaxed and DFT didn't. Left out are defects, melting and other changes of phase, and any anharmonicity beyond the modes' shift with strain."], "on_the_method": {"caveats": ["The wavevectors were chosen by the learned potentials PET-OMAD and PET-MAD, which give 3.7 and 4.7 × 10⁻⁶/K for the mean coefficient, on structures that the potentials relaxed and DFT didn't. In our tests such a set typically missed a denser one's mean coefficient by 1%, and one time in ten by 4%.", "For the upper half (312 cm⁻¹, 89% on P) those are 1.38 and 4.7. In our test, a finer set of wavevectors typically moved such a parameter by under 0.1, but by up to 0.4, and a frequency by up to 6%."]}}, "run_times": {"this_calculation": ["PBEsol single point, 12 runs: from 1 s (2 atoms, 6×6×6 k-mesh) to 10 s (4 atoms, 500 k-points) on 4 vCPUs (Intel Xeon), summing to 44 s.", "PBEsol single point, 34 runs (12 atoms): from 9 s (192 k-points) to 24 s (200 k-points, 538 eV cutoff) on 16 vCPUs (Intel Xeon), summing to 7.4 min.", "PBEsol relaxation (2 atoms, 7×7×7 k-mesh, 4 steps): 3 s on 4 vCPUs (Intel Xeon).", "The learned potential PET-OMAD, relaxation, and quasi-harmonic phonons in supercells (2-atom unit cell): 26 s on 4 vCPUs (AMD EPYC).", "The learned potential PET-MAD, relaxation, and quasi-harmonic phonons in supercells (2-atom unit cell): 39 s on 4 vCPUs (AMD EPYC).", "The learned potential PET-OMat, relaxation, and quasi-harmonic phonons in supercells (2-atom unit cell): 27 s on 4 vCPUs (AMD EPYC).", "Together these used 2.1 vCPU-hours."]}}